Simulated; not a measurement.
{"formula": "CaScGaS4", "space_group": "Imma", "property": "spin–orbit splittings at the band edges", "method": {"name": "r²SCAN with spin–orbit coupling", "program": "dft", "known_error": "In our tests on 11 semiconductors with no atom heavier than tellurium, r²SCAN's split-off energies were typically 5% under the measured ones (in Carrier and Wei, arXiv:cond-mat/0403409), while its gaps are usually too narrow, and its spin splittings have had only one test against measurement (Sakano et al., arXiv:1205.3005)."}, "notes": ["The bands, and so the gap, were made self-consistent with spin–orbit coupling, with no atom moved.", "The crystal has an inversion, which with time reversal keeps every level twofold, so no band's spins are split."], "caution": "The crystal's structure or ground state is in some doubt; see the notes after the results.", "structure": {"cell": {"a": 7.451, "b": 7.67, "c": 10.722}, "sites": [["Ca", "4c", 0.25, 0.25, 0.25], ["Sc", "4a", 0, 0, 0], ["Ga", "4e", 0, 0.25, 0.6361], ["S", "8h", 0, 0.0093, 0.7601], ["S", "8i", 0.2426, 0.25, 0.9926]], "relaxed_in": "r²SCAN", "starting_structure": "a calculated one from the Alexandria database"}, "values": {"r²SCAN_gap_without_the_coupling_eV": 0.46, "r²SCAN_gap_with_the_coupling_eV": 0.46, "valence_top_at": "Γ", "conduction_bottom_at": "Γ", "valence_spin_splitting_meV": 0, "valence_spin_splitting_coefficient_α_eV_Å": 0, "conduction_spin_splitting_meV": 0, "conduction_spin_splitting_coefficient_α_eV_Å": 0}, "ground_state": {"method": "r²SCAN", "program": "dft", "energy_above_hull_meV_per_atom": 102, "magnetic_order": "none"}, "notes_on_the_results": {"notes": ["Without the coupling, the valence edge at Γ has three levels within 292 meV. With it, the second pair of levels there lies 162 meV lower than the first, and the third 308 meV lower. The closest fit to one threefold level has a split-off energy of 84 meV. That doesn't count as a value, since unrelated levels can fit an energy so far under their spread by chance.", "Without the coupling, the conduction edge isn't a threefold level that lies clear of the other bands, so it gets no split-off energy.", "The remaining notes are on the crystal's structure and ground state.", "In r²SCAN, a gap as narrow as this crystal's is often half the real one, or less."]}, "run_times": {"this_property": ["r²SCAN+SOC single point with band energies (14 atoms, 48 k-points, with a search for the band edges over many further k-points): 15 s on 16 vCPUs (AMD EPYC)."]}}